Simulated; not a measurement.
{"formula": "CaB4O7", "space_group": "Pmn2_1", "property": "Seebeck coefficient against doping and temperature", "of": {"carriers": "holes"}, "method": {"name": "Boltzmann equation at a constant relaxation time, on r²SCAN's bands with spin–orbit coupling", "program": "The DFT code and BoltzTraP2 26.3.1", "known_error": "In our only tests with gaps over 1 eV in r²SCAN, on three oxides and TiCoSb, whose gaps reach 2.2 eV, it fell short of all 14 measured coefficients, typically by a third. Our checks add no k-points between the lines that a note describes, so a value can occasionally be off by several times what they show, above all where many bands cross near an edge, as in a supercell."}, "notes": ["Each mass is that of one parabolic band with as many holes and the same conductivity or Seebeck coefficient.", "The values without an axis are for grains of all orientations side by side.", "While one sign of carrier conducts, the coefficient depends on how the relaxation time changes with energy, and not on its length. The second set of values has scattering in proportion to the density of states, which in doped crystals missed measurements by more, nearly always falling short, and sometimes had the wrong sign.", "Doping only moves the Fermi level in the static crystal's bands, which is crude at 10²¹ per cm³. Phonon drag and polarons are left out, and whether the crystal can be so doped or so heated isn't calculated.", "The remaining notes are on the crystal's structure and ground state.", "A real form can lie above another if it is made at high pressure or temperature. DFT can also misrank two forms, as r²SCAN puts rutile above anatase, and hcp Co above bcc.", "The gap in r²SCAN is typically 20 to 30% too narrow, by our tests."], "caution": "Some of these results are doubtful; see the notes after them.", "values": {"net_doping_per_cm3": [1e+18, 1e+19, 1e+20, 1e+21], "seebeck_coefficient_microvolt_per_K": {"300 K": [734, 535, 338, 148], "600 K": [799, 601, 403, 206], "900 K": [834, 636, 437, 240]}, "seebeck_coefficient_with_scattering_by_density_of_states_microvolt_per_K": {"300 K": [696, 498, 302, 115], "600 K": [768, 569, 371, 176], "900 K": [808, 609, 411, 215]}, "seebeck_coefficient_by_axis_microvolt_per_K": {"a": {"300 K": [731, 533, 337, 158], "600 K": [813, 614, 417, 222], "900 K": [858, 660, 462, 266]}, "b": {"300 K": [713, 515, 316, 116], "600 K": [767, 569, 370, 172], "900 K": [809, 611, 413, 216]}, "c": {"300 K": [740, 542, 344, 154], "600 K": [803, 605, 406, 209], "900 K": [832, 634, 435, 236]}}, "conductivity_over_relaxation_time_1e18_per_ohm_m_s": {"300 K": [0.0065, 0.065, 0.65, 6.1], "600 K": [0.0052, 0.052, 0.52, 4.9], "900 K": [0.0042, 0.042, 0.41, 3.9]}, "conductivity_over_relaxation_time_by_axis_1e18_per_ohm_m_s": {"a": {"300 K": [0.0034, 0.034, 0.33, 3.1], "600 K": [0.0028, 0.028, 0.28, 2.7], "900 K": [0.0025, 0.025, 0.25, 2.4]}, "b": {"300 K": [0.0038, 0.038, 0.38, 3.2], "600 K": [0.0024, 0.024, 0.24, 2.1], "900 K": [0.0017, 0.017, 0.17, 1.5]}, "c": {"300 K": [0.012, 0.12, 1.2, 12], "600 K": [0.01, 0.1, 1.0, 9.9], "900 K": [0.0083, 0.083, 0.83, 7.9]}}, "fermi_level_below_the_valence_band_top_eV": {"300 K": [-0.16, -0.1, -0.04, 0.04], "600 K": [-0.37, -0.25, -0.13, 0.0], "900 K": [-0.61, -0.43, -0.25, -0.06]}, "conductivity_mass_in_electron_masses": {"300 K": [4.3, 4.3, 4.3, 4.6], "600 K": [5.4, 5.4, 5.4, 5.8], "900 K": [6.8, 6.8, 6.8, 7.2]}, "seebeck_mass_in_electron_masses": {"300 K": [6.4, 6.4, 6.4, 6.0], "600 K": [5.3, 5.3, 5.3, 5.1], "900 K": [4.7, 4.7, 4.6, 4.5]}, "highest_power_factor_over_relaxation_time_1e10_W_per_m_K2_s": {"300 K": 13, "600 K": 21, "900 K": 23}, "doping_at_that_power_factor_per_cm3": {"300 K": 8e+20, "600 K": 1e+21, "900 K": 1e+21}, "seebeck_coefficient_at_that_power_factor_microvolt_per_K": {"300 K": 166, "600 K": 206, "900 K": 240}, "gap_of_these_bands_eV": 7.11}, "structure": {"cell": {"a": 10.583, "b": 4.367, "c": 4.192}, "sites": [["Ca", "2a", 0, 0.1955, 0], ["B", "4b", 0.1206, 0.6731, 0.4933], ["B", "4b", 0.2493, 0.8218, 0.0164], ["O", "2a", 0, 0.7831, 0.6033], ["O", "4b", 0.1336, 0.7229, 0.1529], ["O", "4b", 0.1378, 0.3522, 0.5704], ["O", "4b", 0.2251, 0.8629, 0.6571]], "relaxed_in": "r²SCAN", "starting_structure": "a calculated one from the Materials Project"}, "ground_state": {"method": "r²SCAN", "program": "dft", "energy_above_hull_meV_per_atom": 6, "magnetic_order": "none"}, "notes_on_the_results": {"notes": ["The bands have a gap of 7.11 eV, against a gap of 7.11 eV without spin–orbit coupling.", "Within 0.3 eV of their top, the valence bands have maxima at the zone-boundary point k = (0.5, 0.5, 0.5) (one valley, shared by 2 bands) and at the zone-boundary point k = (0.5, 0.5, 0) (one valley, 0.20 eV lower). Here k is in the reciprocal axes of the conventional cell. Valleys with a barrier of under 15 meV between them count as one. Where two bands cross, the interpolation can make the crossing look like a valley.", "The sums count the calculated bands' states within 1.2 eV of the band edges, with BoltzTraP2's limit on the Fermi function's argument (fd._FD_XMAX) set to 60. For the second set, our script finds the mean squared velocity at each energy in bins of 0.005 meV, on up to eight randomly shifted k-meshes.", "BoltzTraP2 interpolated the bands from 657 k-points that symmetry leaves distinct, and misses further points near the edges by about 1 meV. The crystal's lattice planes lie up to 10.6 Å apart, so each k-point near a band edge was put on a line of 16 across the zone, at right angles to those planes. As a check, the sums were repeated with lines of half as many, and with a Fourier series that is smoother from one line to the next, each time with other random shifts. That changes the given tables of Seebeck coefficients and conductivities by 2% or less, with a coefficient's size taken as at least 86 μV/K and at most 500.", "The highest power factor is sought among the dopings of 10¹⁷ to 10²¹ per cm³ that give the coefficient the carriers' own sign, and leave the Fermi level within 0.5 eV of the gap. At 600 and 900 K it is still rising at one of those limits.", "The remaining notes are on the crystal's structure and ground state.", "The crystal lies 6 meV per atom above another structure of this formula, one from the Materials Project in space group P2_1/c."]}, "run_times": {"this_property": ["r²SCAN+SOC single point with band energies, 6 runs (24 atoms, 60 k-points): from 19 s (bands at 5 k-points) to 3.4 min (bands at 170 k-points) on 16 vCPUs, summing to 12 min.", "BoltzTraP2, band interpolation and Boltzmann transport, 3 runs (24 atoms, 36 bands): from 1.8 min (364 irreducible k-points) to 2.1 min (657 irreducible k-points) on 4 vCPUs (Intel Xeon), summing to 5.8 min.", "BoltzTraP2, band interpolation and search for valleys (24 atoms, 36 bands, 153 irreducible k-points): 2 s on 4 vCPUs (Intel Xeon).", "Together these used 3.6 vCPU-hours."]}}